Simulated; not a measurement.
{"formula": "C14H14O2S2", "space_group": "P-1", "property": "electric field gradients and quadrupole couplings", "method": {"name": "r²SCAN+rVV10", "program": "dft", "known_error": "In our tests on 74 crystals, 83 quadrupole couplings of various elements lay typically 10% from the measured ones, and within 25% four times in five, though small ones can be far off."}, "notes": ["The gradients are for atoms at rest. Vzz is the tensor's principal value of largest size. A coupling is the size of eQVzz/h, for the isotope's tabulated quadrupole moment Q (Stone, IAEA, INDC(NDS)-0833, 2021). A site's number counts its element's sites in the structure's order.", "Our tests had no ²H. Where water or a CH₃, NH₃ or NH₄ group turns, a measured coupling is an average, and can be far smaller.", "The remaining notes are on the crystal's structure and ground state.", "In a crystal of molecules, the gap in r²SCAN+rVV10 was typically 35 to 45% narrower than by G₀W₀ in our tests."], "caution": "Some of these results are doubtful; see the notes after them.", "values": {"sites": {"C1": {"Vzz_1e21_V_per_m2": 1.25, "asymmetry": 0.83}, "C2": {"Vzz_1e21_V_per_m2": 2.6, "asymmetry": 0.08}, "C3": {"Vzz_1e21_V_per_m2": -3.54, "asymmetry": 0.6}, "C4": {"Vzz_1e21_V_per_m2": 1.8, "asymmetry": 0.29}, "C5": {"Vzz_1e21_V_per_m2": 1.03, "asymmetry": 0.49}, "C6": {"Vzz_1e21_V_per_m2": -3.23, "asymmetry": 0.84}, "C7": {"Vzz_1e21_V_per_m2": 1.69, "asymmetry": 0.1}, "H1": {"Vzz_1e21_V_per_m2": 2.8, "asymmetry": 0.04, "isotope": "2H", "quadrupole_coupling_size_MHz": 0.193, "highest_NQR_line_MHz": 0.147}, "H2": {"Vzz_1e21_V_per_m2": 2.79, "asymmetry": 0.04, "isotope": "2H", "quadrupole_coupling_size_MHz": 0.193, "highest_NQR_line_MHz": 0.147}, "H3": {"Vzz_1e21_V_per_m2": 2.82, "asymmetry": 0.04, "isotope": "2H", "quadrupole_coupling_size_MHz": 0.195, "highest_NQR_line_MHz": 0.148}, "H4": {"Vzz_1e21_V_per_m2": 2.73, "asymmetry": 0.03, "isotope": "2H", "quadrupole_coupling_size_MHz": 0.189, "highest_NQR_line_MHz": 0.143}, "H5": {"Vzz_1e21_V_per_m2": 2.77, "asymmetry": 0.04, "isotope": "2H", "quadrupole_coupling_size_MHz": 0.191, "highest_NQR_line_MHz": 0.145}, "H6": {"Vzz_1e21_V_per_m2": 2.89, "asymmetry": 0.06, "isotope": "2H", "quadrupole_coupling_size_MHz": 0.2, "highest_NQR_line_MHz": 0.153}, "H7": {"Vzz_1e21_V_per_m2": 2.79, "asymmetry": 0.02, "isotope": "2H", "quadrupole_coupling_size_MHz": 0.193, "highest_NQR_line_MHz": 0.146}, "O": {"Vzz_1e21_V_per_m2": 14.4, "asymmetry": 0.41, "Vzz_axis": "at 36° to its shortest bond (to C)", "isotope": "17O", "quadrupole_coupling_size_MHz": 8.89, "highest_NQR_line_MHz": 2.59}, "S": {"Vzz_1e21_V_per_m2": -27.1, "asymmetry": 0.63, "isotope": "33S", "quadrupole_coupling_size_MHz": 45.4, "highest_NQR_line_MHz": 24.2}}}, "structure": {"cell": {"a": 5.031, "b": 8.222, "c": 8.184, "alpha": 106.42, "beta": 99.8, "gamma": 101.07}, "sites": [["C", "2i", -0.0066, 0.2624, 0.3043], ["C", "2i", 0.0137, 0.9156, 0.2176], ["C", "2i", 0.0979, 0.6401, 0.7929], ["C", "2i", 0.26, 0.3659, 0.4178], ["C", "2i", 0.351, 0.6742, 0.9306], ["C", "2i", 0.3095, 0.5238, 0.3788], ["C", "2i", 0.4556, 0.3388, 0.5438], ["H", "2i", 0.0214, 0.9085, 0.0835], ["H", "2i", 0.0862, 0.2135, 0.78], ["H", "2i", 0.2234, 0.9578, 0.3017], ["H", "2i", 0.2957, 0.6572, 1.0494], ["H", "2i", 0.4737, 0.8082, -0.0388], ["H", "2i", 0.4261, 0.2186, 0.5764], ["H", "2i", 0.4784, 0.584, 0.8883], ["O", "2i", 0.0903, 0.5196, 0.251], ["S", "2i", 0.1969, 0.9395, 0.6986]], "relaxed_in": "r²SCAN+rVV10", "starting_structure": "a measured one from the Crystallography Open Database"}, "ground_state": {"method": "r²SCAN+rVV10", "program": "dft", "energy_above_hull_meV_per_atom": 174, "magnetic_order": "none"}, "notes_on_the_results": {"notes": ["By Löwdin's projections, O's p orbital along the axis of Vzz holds 1.28 electrons, and the two across it 1.68 each on average. These counts move charge from anions to cations, so they compare only between sites with like neighbours, and to about 0.03 electron. In our tests such counts followed large changes of a gradient, but not always those of about 10%.", "Where the asymmetry is near 1, Vzz's sign and axis say little.", "The remaining notes are on the crystal's structure and ground state.", "Its volume ends 7% smaller than in the measured structure from which it began. The calculation leaves out thermal and zero-point expansion."]}, "run_times": {"this_property": ["r²SCAN+rVV10 single point with electric field gradients (32 atoms, 140 k-points): 13 s on 16 vCPUs (AMD EPYC).", "r²SCAN+rVV10 single point (32 atoms, 140 k-points): 18 s on 16 vCPUs (AMD EPYC).", "Together these used 8.3 vCPU-minutes."]}}